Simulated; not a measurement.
{"formula": "AgTcBr5", "space_group": "C2/c", "property": "magnetic ground state among collinear orders", "method": {"name": "r²SCAN+rVV10", "program": "dft", "known_error": "On insulators without a U in our tests, it told rightly whether a magnet has a net moment or is an antiferromagnet in 124 of 135, missed measured ordered moments by 0.4 μB on average, and gave an order to 9 of 22 that really have none. Its competing phases and elements may have used any of our builds. Put on one zero, their energies agreed within 0.13 meV per atom in nine of ten, but about one magnetic run in fifty ended in another state."}, "notes": ["The moments are spins alone, and a site's is that within a sphere whose radius is about 0.4 of its atom's shortest bond. That holds only a third to three quarters of a 4d or 5d ion's spin.", "A label such as Br2 counts that element's sites, in the structure's order.", "Without a U, the gap in r²SCAN+rVV10 of a compound with moments on an open d shell can be several times too narrow."], "caution": "Some of these results are doubtful; see the notes after them.", "values": {"magnetic_order": "antiferromagnetic", "kind_of_order_is_decided_in_this_method": true, "net_moment_μB_per_formula_unit": 0.0, "site_moments_μB": {"Tc": [2.09, -2.09], "Br2": [0.06, -0.06], "Br3": [0.04, -0.04]}, "list_of_orders": [{"order": "the ground state's order (spins opposed in all of the Tc–Tc pairs at 4.72 Å and all at 7.12 Å)", "energy_meV_per_magnetic_atom": -14.4}, {"order": "spins opposed in all of the Tc–Tc pairs at 4.72 Å and half at 7.12 Å", "energy_meV_per_magnetic_atom": -10.9}, {"order": "spins opposed in all of the Tc–Tc pairs at 4.72 Å and none at 7.12 Å", "energy_meV_per_magnetic_atom": -8.4}, {"order": "spins opposed in half of the Tc–Tc pairs at 4.72 Å and half at 7.12 Å", "energy_meV_per_magnetic_atom": -6.4}, {"order": "parallel spins", "energy_meV_per_magnetic_atom": 0}]}, "structure": {"cell": {"a": 10.172, "b": 11.79, "c": 9.447, "beta": 132.17}, "sites": [["Ag", "4e", 0, 0.3752, 0.25], ["Tc", "4a", 0, 0, 0], ["Br", "4e", 0, 0.9112, 0.25], ["Br", "8f", 0.0889, 0.1943, 0.4929], ["Br", "8f", 0.179, 0.4521, 0.743]], "relaxed_in": "r²SCAN+rVV10", "starting_structure": "a calculated one from the Alexandria database"}, "ground_state": {"method": "r²SCAN+rVV10", "program": "dft", "energy_above_hull_meV_per_atom": 90}, "notes_on_the_results": {"notes": ["By their coarse meshes of k-points, the list's energies can be several meV off.", "The crystal's relaxation moved far from the starting structure.", "Spins are opposed in all of the Tc–Tc pairs at 4.72 Å. The spins form alternating (1 1 −1) layers, 3.6 Å apart.", "This is the lowest state found from 13 collinear starts. The list's distances and energies, per Tc, are from rougher runs with fewer k-points, on the structure relaxed from parallel spins. With the full k-points, and relaxed only where that promised a gain, this state lies 14.6 meV per Tc below parallel spins. Relaxing this order promised next to no gain, so its structure is the one to which the parallel start relaxed. The list leaves out further states, from −6.3 up."]}}